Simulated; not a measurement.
{"formula": "Ca2Mn(AsO4)2·2H2O", "space_group": "P2_1/c", "property": "band gap and magnetic moments under pressure", "method": {"name": "r²SCAN+U (U = 1.7 eV on Mn), from cells of slightly less and more volume with the shape and atoms relaxed, at 0 K", "program": "dft", "known_error": "In our tests of r²SCAN on nine mostly stiff crystals without moments, the gap's dE/d ln V was on average 1.0 eV from the measured one and its dE/dP 7 meV per GPa, though a soft crystal's error per GPa can be many times that, and those tests say nothing of a magnet's slopes."}, "notes": ["The remaining notes are on the crystal's structure and ground state.", "In our tests on oxides of divalent Mn or Ni, the gap in r²SCAN with a U was mostly too narrow, by up to 1.8 eV.", "r²SCAN+U can choose the wrong magnetic order, or give one to a crystal that really has none."], "caution": "Some of these results are doubtful; see the notes after them.", "values": {"gap_slope_with_pressure_meV_per_GPa": 4.9, "gap_slope_with_log_volume_eV": -0.37, "least_direct_gap_slope_with_log_volume_eV": -0.41, "log_moment_slope_with_log_volume": 0.01, "hydrostatic_bulk_modulus_GPa": 76.1}, "structure": {"cell": {"a": 5.887, "b": 12.954, "c": 5.689, "beta": 108.2}, "sites": [["Ca", "4e", 0.4314, 0.1187, 0.7536], ["Mn", "2a", 0, 0, 0], ["H", "4e", 0.1067, 0.2111, 0.994], ["H", "4e", 0.3141, 0.1564, 0.1928], ["As", "4e", 0.2241, 0.622, 0.0746], ["O", "4e", 0.0492, 0.1731, 0.4988], ["O", "4e", 0.1963, 0.1435, 0.0283], ["O", "4e", 0.2461, 0.5357, 0.8563], ["O", "4e", 0.2905, 0.5559, 0.3468], ["O", "4e", 0.4446, 0.7075, 0.0801]], "relaxed_in": "r²SCAN+U (U = 1.7 eV on Mn)", "starting_structure": "a calculated one from the Materials Project"}, "ground_state": {"method": "r²SCAN+U", "program": "dft", "energy_above_hull_meV_per_atom": 0, "band_gap_eV": 3.16, "magnetic_order": "antiferromagnetic"}, "notes_on_the_results": {"notes": ["With 2% less and more volume (steps of 0.02 in ln V), and the shape and atoms relaxed, in the same magnetic order, the pressure changes by +1.61 and −1.44 GPa, which is a bulk modulus of 76.1 GPa. Each 1% of volume changes a by 0.19%, b by 0.37% and c by 0.42%, and the angles too.", "The r²SCAN+U gap changes by +7 meV when squeezed and by −8 meV when stretched, so dE/d ln V is −0.37 eV and dE/dP is 4.9 meV per GPa.", "The least direct gap changes by +7 meV when squeezed and by −9 meV when stretched, so its dE/d ln V is −0.41 eV and its dE/dP is 5.4 meV per GPa.", "The integral of the spin density's size, which is 0.26 μB per atom, changes by −0.02% when squeezed and by +0.02% when stretched, so d ln m/d ln V is 0.01.", "A slope of under 1 eV in the volume is within the method's error, so even its sign is unsure."]}, "run_times": {"this_property": ["r²SCAN+U relaxation in a fixed cell, 7 runs (76 atoms, 63 k-points, spin-polarised): from 2.3 min (3 steps) to 5.3 min (6 steps) on 16 vCPUs (AMD EPYC), summing to 26 min.", "r²SCAN+U single point with band energies, 3 runs (76 atoms, 63 k-points, spin-polarised): from 2.0 min (bands at 23 k-points) to 2.6 min (bands at 34 k-points) on 16 vCPUs (AMD EPYC), summing to 6.8 min.", "Together these used 8.9 vCPU-hours."]}}